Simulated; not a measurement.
{"formula": "Ag3AsSe4", "space_group": "Pmn2_1", "property": "dielectric response", "method": {"name": "r²SCAN perturbation theory for the field, and r²SCAN+rVV10 finite displacements for the vibrations, at 0 K", "program": "dft", "known_error": "In our tests against measurements, in r²SCAN, electronic permittivities over 5, in transition metals' compounds, were typically 16% too high (12 crystals), and static ones under 20 in those compounds were 13% off (10, mostly measured at room temperature)."}, "notes": ["In our tests on crystals that have gaps under 1.5 eV and no Pb or Bi, the electronic permittivity was up to 40% off.", "The indices and the reflectance, at normal incidence, hold well below the gap and above the vibrations, and the polarisability is by Clausius and Mossotti's relation. A single permittivity is a mean over directions, and the single index and the reflectance follow from the mean electronic permittivity. The principal indices are listed lowest first, and the birefringence is their spread.", "Tensors have x along a and y in the plane of a and b, and a Born tensor is that of the atom at its site's listed position, with a row for each direction of the field. An element's sites are numbered in the structure's order.", "The listed frequencies are harmonic, at Γ and transverse, with each degenerate set given once. Stability away from Γ wasn't calculated.", "The static permittivity is for a cell that keeps its shape, so it leaves out any part from a piezoelectric strain.", "The remaining notes are on the crystal's structure and ground state.", "r²SCAN+rVV10 puts Cu's and Ag's filled d levels too high, so such a compound's gap is typically 0.6 to 1.1 eV too narrow, and can close."], "caution": "Some of these results are doubtful; see the notes after them.", "structure": {"cell": {"a": 7.97, "b": 7.409, "c": 6.664}, "sites": [["Ag", "2a", 0, 0.1627, 0], ["Ag", "4b", 0.2001, 0.2792, 0.3701], ["As", "2a", 0, 0.7996, 0.3993], ["Se", "2a", 0, 0.0755, 0.5756], ["Se", "2a", 0, 0.8132, 0.0466], ["Se", "4b", 0.2354, 0.6292, 0.4978]], "relaxed_in": "r²SCAN+rVV10", "starting_structure": "a guess, made by putting other elements into another crystal's structure, and relaxing or resizing it with learned potentials"}, "values": {"static_permittivity": 13.1, "electronic_permittivity": 10.6, "ionic_permittivity": 2.52, "refractive_index": 3.25, "principal_refractive_indices": [3.164, 3.279, 3.315], "birefringence": 0.151, "reflectance_below_the_gap": 0.281, "electronic_polarisability_Å3_per_formula_unit": 35.8, "static_permittivity_tensor": [[13.9, 0, 0], [0, 12.2, 0], [0, 0, 13.2]], "electronic_permittivity_tensor": [[11.0, 0, 0], [0, 10.0, 0], [0, 0, 10.8]], "born_charges_e": [{"site": "Ag1", "mean": 1.07, "tensor": [[1.37, 0, 0], [0, 1.11, -0.1], [0, 0.03, 0.72]]}, {"site": "Ag2", "mean": 1.11, "tensor": [[0.99, 0.04, 0.09], [-0.03, 1.23, 0.12], [-0.06, 0.06, 1.11]]}, {"site": "As", "mean": 2.37, "tensor": [[2.7, 0, 0], [0, 1.96, 0.38], [0, -0.49, 2.43]]}, {"site": "Se1", "mean": -0.92, "tensor": [[-0.58, 0, 0], [0, -1.7, -0.15], [0, 0.07, -0.46]]}, {"site": "Se2", "mean": -1.6, "tensor": [[-0.94, 0, 0], [0, -1.44, -0.16], [0, 0.03, -2.43]]}, {"site": "Se3", "mean": -1.56, "tensor": [[-2.26, 0.59, -0.5], [0.16, -1.19, -0.1], [-0.42, -0.06, -1.24]]}], "infrared_active_frequencies_cm-1": [25, 36, 39, 42, 47, 52, 56, 58, 58, 60, 71, 83, 90, 92, 104, 111, 122, 124, 132, 133, 146, 156, 157, 170, 177, 180, 184, 184, 197, 202, 260, 267, 271, 273, 279], "permittivity_that_each_adds": [0.0, 0.01, 0.02, 0.08, 0.02, 0.0, 0.01, 0.19, 0.26, 0.04, 0.36, 0.12, 0.02, 0.3, 0.08, 0.01, 0.06, 0.01, 0.01, 0.0, 0.08, 0.04, 0.01, 0.01, 0.02, 0.04, 0.01, 0.07, 0.01, 0.04, 0.27, 0.16, 0.04, 0.02, 0.07], "other_optical_frequencies_cm-1": [7, 27, 45, 54, 93, 113, 126, 161, 170, 265], "highest_polar_longitudinal_frequency_cm-1": 283}, "ground_state": {"method": "r²SCAN+rVV10", "program": "dft", "energy_above_hull_meV_per_atom": 39, "magnetic_order": "none"}, "notes_on_the_results": {"notes": ["The least direct gap is only 0.41 eV in r²SCAN+rVV10, whose gaps are usually too narrow, so the electronic permittivity and the figures that grow with it may be too large. In our tests r²SCAN's ε∞ was 7% above measurement in GaAs, but 29% in Cu₂O, whose band edge has d states.", "Of the 2.52 that the ions add to the mean permittivity, 0.36 comes from the vibration at 71 cm⁻¹ (kinetic energy 87% Ag and 12% Se), 0.30 from that at 92 cm⁻¹ (57% Ag and 35% Se) and 0.27 from that at 260 cm⁻¹ (61% As and 39% Se). The lowest vibration that adds 0.1 or more is at 58 cm⁻¹ (72% Ag, 17% Se and 11% As), and adds 0.19. The polar vibrations' mean frequency, weighted by what each adds and taken over inverse squares, is 83 cm⁻¹. That leaves out those under 42 cm⁻¹, which together add only 0.03.", "The lowest optical vibration's kinetic energy is 54% Se and 41% Ag, and the highest one's 66% As and 34% Se.", "The lowest frequency is too near zero to tell whether the crystal would distort, since for such a vibration a real one under 20 cm⁻¹ can't be told from an imaginary one.", "The stiffness against its softest strain is too small, or too uncertain, to tell whether the structure is mechanically stable.", "The remaining notes are on the crystal's structure and ground state.", "An estimate puts this formula's other structure higher. It rests on a stored DFT result in the DFT code's r²SCAN, shifted by a fit to the scale of the DFT code's r²SCAN+rVV10. Only the shift depends on a structure that a learned potential relaxed."]}, "run_times": {"this_property": ["r²SCAN+rVV10 finite-difference Γ-point phonons with their ground state (16 atoms, 120 k-points): 11 min on 16 vCPUs (Intel Xeon).", "r²SCAN DFPT permittivity and Born charges with their ground state (16 atoms, 120 k-points, further k-points of its own for the field's response): 3.4 min on 16 vCPUs (AMD EPYC).", "Together these used 3.8 vCPU-hours."]}}